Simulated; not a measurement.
{"series": "Ions by the loss of X from TeFX, in the gas", "what_changes": "the ligand X", "about": "These values are gathered from the members' own records, and the series may have further members that aren't given here. A pair of members is compared in the methods that have both. The methods disagree on it if two put it in opposite orders, each by more than any stated margin, and it's otherwise too close to tell if one is within that margin. Signs are counted likewise. A percentage is null where the mean size is within the margin. Agreement between methods doesn't show that they're right.", "quantities": [{"quantity": "the threshold at 0 K of dissociative attachment, with the electron on what is lost, in eV", "methods_and_checks": ["A threshold is the least energy that an electron has to bring for the parts at rest, with no barrier or resonance calculated, and a negative one means that the step gives out energy. Single points in PySCF, in a triple-zeta basis with diffuse functions (quadruple zeta for CCSD(T)), on ωB97X-D3(BJ) structures, with a shared spin–orbit shift and, unless the value is vertical, zero-point energy. A member may never have been made. Each ion has the lowest form that any start reached. Other isomers weren't searched for, and may lie lower. Thresholds of attachment aren't checked against measurements."], "members": [{"member": "e⁻ + TeHF → TeF + H⁻ (X = H)", "ωB97M-V": 1.82, "PBE0-D3(BJ)": 1.98, "r²SCAN-D4": 1.91, "B2GP-PLYP-D3(BJ)": 2.02, "CCSD(T)": 1.91}, {"member": "e⁻ + TeEtF → TeF + C2H5⁻ (X = Et)", "ωB97M-V": 2.45, "PBE0-D3(BJ)": 2.6, "r²SCAN-D4": 2.49, "B2GP-PLYP-D3(BJ)": 2.53, "CCSD(T)": 2.46}, {"member": "e⁻ + Te(iPr)F → TeF + iPr⁻ (X = iPr, isopropyl)", "ωB97M-V": 2.42, "PBE0-D3(BJ)": 2.52, "r²SCAN-D4": 2.38, "B2GP-PLYP-D3(BJ)": 2.49, "CCSD(T)": 2.41}, {"member": "e⁻ + Te(tBu)F → TeF + tBu⁻ (X = tBu, tert-butyl)", "ωB97M-V": 2.23, "PBE0-D3(BJ)": 2.28, "r²SCAN-D4": 2.12, "B2GP-PLYP-D3(BJ)": 2.26, "CCSD(T)": 2.18}, {"member": "e⁻ + Te(SiMe3)F → TeF + SiMe3⁻ (X = SiMe3, trimethylsilyl)", "ωB97M-V": 1.95, "PBE0-D3(BJ)": 2.1, "r²SCAN-D4": 2.03, "B2GP-PLYP-D3(BJ)": 2.07, "CCSD(T)": 1.9}, {"member": "e⁻ + TeF2 → TeF + F⁻ (X = F)", "ωB97M-V": 0.28, "PBE0-D3(BJ)": 0.32, "r²SCAN-D4": 0.37, "B2GP-PLYP-D3(BJ)": 0.23, "CCSD(T)": 0.36}], "agreement": {"margin": 0.05, "all methods": {"on_each_member's_sign": {"agree": 6, "disagree": 0}, "on_each_pair's_order": {"agree": 13, "disagree": 0, "too_close_to_tell": 2}}, "PBE0-D3(BJ) against ωB97M-V": {"on_each_member's_sign": {"agree": 6, "disagree": 0}, "on_each_pair's_order": {"agree": 14, "disagree": 0, "too_close_to_tell": 1}, "mean_difference": 0.108, "mean_absolute_difference_as_percent_of_the_mean_size": 5.8, "mean_absolute_difference_in_changes_between_members_as_percent_of_their_mean_size": 7.3}, "r²SCAN-D4 against ωB97M-V": {"on_each_member's_sign": {"agree": 6, "disagree": 0}, "on_each_pair's_order": {"agree": 14, "disagree": 0, "too_close_to_tell": 1}, "mean_difference": 0.025, "mean_absolute_difference_as_percent_of_the_mean_size": 4.0, "mean_absolute_difference_in_changes_between_members_as_percent_of_their_mean_size": 11.1}, "B2GP-PLYP-D3(BJ) against ωB97M-V": {"on_each_member's_sign": {"agree": 6, "disagree": 0}, "on_each_pair's_order": {"agree": 13, "disagree": 0, "too_close_to_tell": 2}, "mean_difference": 0.075, "mean_absolute_difference_as_percent_of_the_mean_size": 4.9, "mean_absolute_difference_in_changes_between_members_as_percent_of_their_mean_size": 11.8}, "CCSD(T) against ωB97M-V": {"on_each_member's_sign": {"agree": 6, "disagree": 0}, "on_each_pair's_order": {"agree": 13, "disagree": 0, "too_close_to_tell": 2}, "mean_difference": 0.0117, "mean_absolute_difference_as_percent_of_the_mean_size": 2.6, "mean_absolute_difference_in_changes_between_members_as_percent_of_their_mean_size": 8.6}}}, {"quantity": "the threshold at 0 K of dissociative ionisation, in eV", "methods_and_checks": ["A threshold is the least energy that an electron has to bring for the parts at rest, with no barrier or resonance calculated, and a negative one means that the step gives out energy. Single points in PySCF, in a triple-zeta basis with diffuse functions (quadruple zeta for CCSD(T)), on ωB97X-D3(BJ) structures, with a shared spin–orbit shift and, unless the value is vertical, zero-point energy. A member may never have been made. Each ion has the lowest form that any start reached. Other isomers weren't searched for, and may lie lower. The check that follows covers only the members that are marked as within it. On 16 measured thresholds of dissociative ionisation (of halomethanes, three hydrides and three carbonyls), ωB97M-V is off by a mean of 0.25 eV (2.1%), which passes the limit of 3% that was set beforehand, as do its trends."], "members": [{"member": "e⁻ + TeHF → TeF⁺ + H + 2 e⁻ (X = H)", "ωB97M-V": 11.78, "PBE0-D3(BJ)": 11.71, "r²SCAN-D4": 11.69, "B2GP-PLYP-D3(BJ)": 11.63, "CCSD(T)": 11.75}, {"member": "e⁻ + TeEtF → TeF⁺ + C2H5 + 2 e⁻ (X = Et)", "ωB97M-V": 11.4, "PBE0-D3(BJ)": 11.36, "r²SCAN-D4": 11.15, "B2GP-PLYP-D3(BJ)": 11.3, "CCSD(T)": 11.36}, {"member": "e⁻ + Te(iPr)F → TeF⁺ + iPr + 2 e⁻ (X = iPr, isopropyl)", "ωB97M-V": 11.31, "PBE0-D3(BJ)": 11.26, "r²SCAN-D4": 11.06, "B2GP-PLYP-D3(BJ)": 11.25, "CCSD(T)": 11.3}, {"member": "e⁻ + Te(tBu)F → TeF⁺ + tBu + 2 e⁻ (X = tBu, tert-butyl)", "ωB97M-V": 11.28, "PBE0-D3(BJ)": 11.19, "r²SCAN-D4": 10.99, "B2GP-PLYP-D3(BJ)": 11.23, "CCSD(T)": 11.29}, {"member": "e⁻ + Te(SiMe3)F → TeF⁺ + SiMe3 + 2 e⁻ (X = SiMe3, trimethylsilyl)", "ωB97M-V": 12.06, "PBE0-D3(BJ)": 11.97, "r²SCAN-D4": 11.82, "B2GP-PLYP-D3(BJ)": 11.95, "CCSD(T)": 11.93}, {"member": "e⁻ + TeF2 → TeF⁺ + F + 2 e⁻ (X = F)", "ωB97M-V": 12.8, "PBE0-D3(BJ)": 12.7, "r²SCAN-D4": 12.76, "B2GP-PLYP-D3(BJ)": 12.69, "CCSD(T)": 12.82}], "agreement": {"margin": 0.05, "all methods": {"on_each_member's_sign": {"agree": 6, "disagree": 0}, "on_each_pair's_order": {"agree": 13, "disagree": 0, "too_close_to_tell": 2}}, "PBE0-D3(BJ) against ωB97M-V": {"on_each_member's_sign": {"agree": 6, "disagree": 0}, "on_each_pair's_order": {"agree": 14, "disagree": 0, "too_close_to_tell": 1}, "mean_difference": -0.0733, "mean_absolute_difference_as_percent_of_the_mean_size": 0.6, "mean_absolute_difference_in_changes_between_members_as_percent_of_their_mean_size": 4.3}, "r²SCAN-D4 against ωB97M-V": {"on_each_member's_sign": {"agree": 6, "disagree": 0}, "on_each_pair's_order": {"agree": 14, "disagree": 0, "too_close_to_tell": 1}, "mean_difference": -0.193, "mean_absolute_difference_as_percent_of_the_mean_size": 1.6, "mean_absolute_difference_in_changes_between_members_as_percent_of_their_mean_size": 17.0}, "B2GP-PLYP-D3(BJ) against ωB97M-V": {"on_each_member's_sign": {"agree": 6, "disagree": 0}, "on_each_pair's_order": {"agree": 13, "disagree": 0, "too_close_to_tell": 2}, "mean_difference": -0.0967, "mean_absolute_difference_as_percent_of_the_mean_size": 0.8, "mean_absolute_difference_in_changes_between_members_as_percent_of_their_mean_size": 6.5}, "CCSD(T) against ωB97M-V": {"on_each_member's_sign": {"agree": 6, "disagree": 0}, "on_each_pair's_order": {"agree": 14, "disagree": 0, "too_close_to_tell": 1}, "mean_difference": -0.03, "mean_absolute_difference_as_percent_of_the_mean_size": 0.3, "mean_absolute_difference_in_changes_between_members_as_percent_of_their_mean_size": 9.0}}}, {"quantity": "the threshold at 0 K of dissociative attachment, with the electron on what remains, in eV", "methods_and_checks": ["A threshold is the least energy that an electron has to bring for the parts at rest, with no barrier or resonance calculated, and a negative one means that the step gives out energy. Single points in PySCF, in a triple-zeta basis with diffuse functions (quadruple zeta for CCSD(T)), on ωB97X-D3(BJ) structures, with a shared spin–orbit shift and, unless the value is vertical, zero-point energy. A member may never have been made. Each ion has the lowest form that any start reached. Other isomers weren't searched for, and may lie lower. Thresholds of attachment aren't checked against measurements."], "members": [{"member": "e⁻ + TeHF → TeF⁻ + H (X = H)", "ωB97M-V": 0.47, "PBE0-D3(BJ)": 0.47, "r²SCAN-D4": 0.51, "B2GP-PLYP-D3(BJ)": 0.45, "CCSD(T)": 0.5}, {"member": "e⁻ + TeEtF → TeF⁻ + C2H5 (X = Et)", "ωB97M-V": 0.1, "PBE0-D3(BJ)": 0.12, "r²SCAN-D4": -0.02, "B2GP-PLYP-D3(BJ)": 0.12, "CCSD(T)": 0.11}, {"member": "e⁻ + Te(iPr)F → TeF⁻ + iPr (X = iPr, isopropyl)", "ωB97M-V": 0.01, "PBE0-D3(BJ)": 0.02, "r²SCAN-D4": -0.11, "B2GP-PLYP-D3(BJ)": 0.07, "CCSD(T)": 0.06}, {"member": "e⁻ + Te(tBu)F → TeF⁻ + tBu (X = tBu, tert-butyl)", "ωB97M-V": -0.02, "PBE0-D3(BJ)": -0.06, "r²SCAN-D4": -0.18, "B2GP-PLYP-D3(BJ)": 0.05, "CCSD(T)": 0.04}, {"member": "e⁻ + Te(SiMe3)F → TeF⁻ + SiMe3 (X = SiMe3, trimethylsilyl)", "ωB97M-V": 0.76, "PBE0-D3(BJ)": 0.72, "r²SCAN-D4": 0.65, "B2GP-PLYP-D3(BJ)": 0.77, "CCSD(T)": 0.68}, {"member": "e⁻ + TeF2 → TeF⁻ + F (X = F)", "ωB97M-V": 1.5, "PBE0-D3(BJ)": 1.45, "r²SCAN-D4": 1.58, "B2GP-PLYP-D3(BJ)": 1.51, "CCSD(T)": 1.57}], "agreement": {"margin": 0.05, "all methods": {"on_each_member's_sign": {"agree": 3, "disagree": 1, "too_close_to_tell": 2}, "on_each_pair's_order": {"agree": 13, "disagree": 0, "too_close_to_tell": 2}}, "PBE0-D3(BJ) against ωB97M-V": {"on_each_member's_sign": {"agree": 4, "disagree": 0, "too_close_to_tell": 2}, "on_each_pair's_order": {"agree": 14, "disagree": 0, "too_close_to_tell": 1}, "mean_difference": -0.0167, "mean_absolute_difference_as_percent_of_the_mean_size": 5.6, "mean_absolute_difference_in_changes_between_members_as_percent_of_their_mean_size": 5.3}, "r²SCAN-D4 against ωB97M-V": {"on_each_member's_sign": {"agree": 3, "disagree": 0, "too_close_to_tell": 3}, "on_each_pair's_order": {"agree": 14, "disagree": 0, "too_close_to_tell": 1}, "mean_difference": -0.065, "mean_absolute_difference_as_percent_of_the_mean_size": 22.0, "mean_absolute_difference_in_changes_between_members_as_percent_of_their_mean_size": 16.5}, "B2GP-PLYP-D3(BJ) against ωB97M-V": {"on_each_member's_sign": {"agree": 4, "disagree": 0, "too_close_to_tell": 2}, "on_each_pair's_order": {"agree": 13, "disagree": 0, "too_close_to_tell": 2}, "mean_difference": 0.025, "mean_absolute_difference_as_percent_of_the_mean_size": 6.6, "mean_absolute_difference_in_changes_between_members_as_percent_of_their_mean_size": 6.0}, "CCSD(T) against ωB97M-V": {"on_each_member's_sign": {"agree": 4, "disagree": 0, "too_close_to_tell": 2}, "on_each_pair's_order": {"agree": 13, "disagree": 0, "too_close_to_tell": 2}, "mean_difference": 0.0233, "mean_absolute_difference_as_percent_of_the_mean_size": 10.5, "mean_absolute_difference_in_changes_between_members_as_percent_of_their_mean_size": 9.0}}}]}